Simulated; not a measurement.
{"formula": "Y5Pb3", "space_group": "P6_3/mcm", "property": "relaxed structure and ground state", "method": {"name": "vdW-DF2", "program": "VASP 6.6.1", "in_general": "The crystal is relaxed with density functional theory in VASP, a plane-wave PAW code, using vdW-DF2, a nonlocal van der Waals functional, with spin. DFT starts from a learned potential's guess (PET-MAD or PET-OMat) where that lies near the starting structure, and from the starting structure too where the guess goes far. A few collinear magnetic orders are tried wherever a moment survives, and the relaxation keeps the starting symmetry unless such an order lowers it. All this is at 0 K, for perfectly ordered crystals, without zero-point energy, spin–orbit coupling or a Hubbard U. VASP gives the energies, forces and stresses, and our own optimiser moves the atoms and the cell, with the stress corrected for the finite cutoff."}, "values": {"volume_Å3_per_atom": 31.41, "density_g_per_cm3": 7.04, "formation_energy_eV_per_atom": -0.478, "band_gap_eV": 0.0, "magnetic_order": "none"}, "structure": {"cell": {"a": 9.24, "c": 6.797}, "sites": [["Y", "4d", "1/3", "2/3", 0], ["Y", "6g", 0.2354, 0, 0.25], ["Pb", "6g", 0.6067, 0, 0.25]], "relaxed_in": "vdW-DF2", "starting_structure": "a calculated one from the Materials Project", "before_relaxation": {"space_group": "P6_3/mcm", "cell": {"a": 9.034, "c": 6.658}, "sites": [["Y", "4d", "1/3", "2/3", 0], ["Y", "6g", 0.2389, 0, 0.25], ["Pb", "6g", 0.6065, 0, 0.25]]}}, "notes_on_the_results": {"notes": ["Relaxed Y₅Pb₃: space group P6_3/mcm, 16 atoms in the primitive cell, 31.41 Å³ per atom, 7.04 g/cm³", "Neighbours: Y1 has 6 Pb at 3.31 Å and 8 Y (2 at 3.40 and 6 at 4.00 Å). Y2 has 5 Pb (2 at 3.17, 1 at 3.43 and 2 at 3.70 Å) and 10 Y (2 at 3.77, 4 at 4.00 and 4 at 4.04 Å). Pb has 9 Y at 3.17 to 3.70 Å. The shortest Pb–Pb distance is 3.93 Å.", "Formation energy: −0.478 eV per atom, from hcp Y (space group P6_3/mmc) and fcc Pb (space group Fm-3m).", "Magnetism: no moments. No lower state came from starting with parallel spins.", "Band gap (vdW-DF2): none, so it is a metal. The density of states at the Fermi level, averaged over about 0.1 eV, is 0.62 per eV per atom."]}, "run_times": {"this_calculation": ["VASP, vdW-DF2 single point, 4 runs (16 atoms): from 2.5 min (12 k-points, spin-polarised, light settings) to 11 min (150 k-points) on 32 vCPUs, summing to 23 min.", "The learned potential PET-OMat, finite-difference Hessian to precondition DFT's relaxation (16 atoms): 12 s on 4 vCPUs (AMD EPYC).", "VASP, vdW-DF2 relaxation (16 atoms, 80 k-points, 4 steps): 17 min on 32 vCPUs (AMD EPYC).", "VASP, vdW-DF2 single point with band energies (16 atoms, 150 k-points, bands at 35 k-points): 15 min on 32 vCPUs (Intel Xeon).", "Together these used 29 vCPU-hours."]}}